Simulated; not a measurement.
{"formula": "Ca(BH4)2", "space_group": "I-42d", "property": "band gap", "method": {"name": "HSE06, without phonons or spin–orbit coupling, but for the values that name the coupling", "program": "dft"}, "caution": "The crystal's structure or ground state is in some doubt; see the notes after the results.", "structure": {"cell": {"a": 5.861, "c": 12.893}, "sites": [["Ca", "4a", 0, 0, 0], ["B", "8c", 0, 0, 0.2245], ["H", "16e", 0.1014, 0.1383, 0.8287], ["H", "16e", 0.1096, 0.1264, 0.28]], "relaxed_in": "r²SCAN", "starting_structure": "a calculated one from the Materials Project"}, "values": {"band_gap_eV": 6.63, "gap_type": "direct", "valence_top_at": "Γ", "conduction_bottom_at": "Γ", "least_direct_gap_eV": 6.63, "band_gap_with_spin_orbit_eV": 6.63}, "ground_state": {"method": "r²SCAN", "program": "dft", "energy_above_hull_meV_per_atom": 27, "band_gap_eV": 5.64, "magnetic_order": "none"}, "notes_on_the_results": {"notes": ["Spin–orbit coupling doesn't change the gap in r²SCAN on this structure, and so is taken not to change HSE06's.", "The remaining notes are on the crystal's structure and ground state.", "The crystal lies 27 meV per atom above another structure of this formula, one from the Materials Project in space group Fddd."], "on_the_method": {"known_error": "In our tests on 19 crystals other than halides to which it gave over 6 eV, HSE06 missed the measured gap, mostly an edge of absorption, by 0.65 eV on average, and was usually too narrow."}}, "run_times": {"this_property": ["HSE06 single point with band energies (22 atoms, 32 k-points, bands at 4 k-points): 12 s on 16 vCPUs (AMD EPYC).", "r²SCAN+SOC single point with band energies (22 atoms, 75 k-points, with a search for the band edges over many further k-points): 18 s on 16 vCPUs (AMD EPYC).", "Together these used 8.0 vCPU-minutes.", "Of these, the runs added for a study of the band edges with spin–orbit coupling (methods run: r²SCAN+SOC) used 4.8 vCPU-minutes.", "A calculation may also rest on runs that weren't added for it."]}}